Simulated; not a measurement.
{"formula": "MnPtTe4", "space_group": "C2/m", "property": "band gap", "method": {"name": "HSE06, without phonons or spin–orbit coupling", "program": "dft", "known_error": "In our tests HSE06 left no gap in two magnets that are measured to have one of about 1 eV or more."}, "notes": ["The calculation keeps the crystal's symmetry, so it could miss a gap that needs orbitals or charges to order, or atoms to pair.", "The remaining notes are on the crystal's structure and ground state.", "r²SCAN+rVV10 can give a metal moments that are too large, or that the real one lacks, and can choose the wrong order."], "structure": {"cell": {"a": 12.946, "b": 3.988, "c": 6.974, "beta": 120.98}, "sites": [["Mn", "2a", 0, 0, 0], ["Pt", "2d", 0, 0.5, 0.5], ["Te", "4i", 0.1261, 0, 0.7844], ["Te", "4i", 0.369, 0, 0.7044]], "relaxed_in": "r²SCAN+rVV10", "starting_structure": "a calculated one from the Alexandria database"}, "values": {"band_gap_eV": 0.0}, "ground_state": {"method": "r²SCAN+rVV10", "program": "dft", "energy_above_hull_meV_per_atom": 25, "band_gap_eV": 0.0, "band_gap_with_spin_orbit_eV": 0.0, "magnetic_order": "antiferromagnetic"}, "run_times": {"this_property": ["HSE06 single point with band energies (12 atoms, 54 k-points, bands at 12 k-points, spin-polarised): 93 s on 16 vCPUs (AMD EPYC).", "HSE06 single point with band energies (12 atoms, 54 k-points, bands at 12 k-points, spin-polarised): 71 s on 32 vCPUs (AMD EPYC).", "PBEsol+U single point, 2 runs (12 atoms, 15 k-points, spin-polarised): 13 to 15 s each on 4 vCPUs (Intel Xeon).", "PBEsol+U search for the lowest filling of the orbitals (12 atoms, 15 k-points, spin-polarised, light settings): 18 s on 4 vCPUs (Intel Xeon).", "Together these used 66 vCPU-minutes."]}}